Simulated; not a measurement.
{"formula": "Ta5Ga2Sn", "space_group": "I4/mcm", "property": "electric field gradients and quadrupole couplings", "method": {"name": "r²SCAN", "program": "dft", "known_error": "In our tests on 74 crystals, 83 quadrupole couplings of various elements lay typically 10% from the measured ones, and within 25% four times in five, though small ones can be far off."}, "notes": ["The gradients are for atoms at rest. Vzz is the tensor's principal value of largest size. A coupling is the size of eQVzz/h, for the isotope's tabulated quadrupole moment Q (Stone, IAEA, INDC(NDS)-0833, 2021). A site's number counts its element's sites in the structure's order.", "Spin–orbit coupling is left out, which can move the gradients at and beside Ta and Sn. In our tests it moved some heavy elements' by next to nothing, and Bi's in Bi₂Se₃ by over half.", "The remaining notes are on the crystal's structure and ground state.", "r²SCAN puts grey tin, the reference for Sn, about 0.1 eV per atom too far below white tin, the metal (against the real difference in Mehl et al., arXiv:2010.07168). So a metal's formation energy can be about 0.1 eV too high for each Sn atom, as our fit to measured intermetallics also finds, with a wide scatter. That changes its energy above the hull only where elemental Sn is a competing phase."], "caution": "Some of these results are doubtful; see the notes after them.", "values": {"sites": {"Ta1": {"Vzz_1e21_V_per_m2": 17.0, "asymmetry": 0.0, "isotope": "181Ta", "quadrupole_coupling_size_MHz": 1301, "highest_NQR_line_MHz": 279}, "Ta2": {"Vzz_1e21_V_per_m2": -11.3, "asymmetry": 0.92, "isotope": "181Ta", "quadrupole_coupling_size_MHz": 865, "highest_NQR_line_MHz": 169}, "Ga": {"Vzz_1e21_V_per_m2": 4.45, "asymmetry": 0.59, "Vzz_axis": "at right angles to c (towards a neighbouring Ga)", "isotope": "69Ga", "quadrupole_coupling_size_MHz": 18.4, "highest_NQR_line_MHz": 9.72}, "Sn": {"Vzz_1e21_V_per_m2": 5.58, "asymmetry": 0.0}}}, "structure": {"cell": {"a": 6.778, "c": 12.122}, "sites": [["Ta", "4c", 0, 0, 0], ["Ta", "16l", 0.1614, 0.6614, 0.1492], ["Ga", "8h", 0.3665, 0.8665, 0], ["Sn", "4a", 0, 0, 0.25]], "relaxed_in": "r²SCAN", "starting_structure": "a calculated one from the Alexandria database"}, "ground_state": {"method": "r²SCAN", "program": "dft", "energy_above_hull_meV_per_atom": 12, "magnetic_order": "none"}, "notes_on_the_results": {"notes": ["By Löwdin's projections, Ga's p orbital along the axis of Vzz holds 0.79 electrons, and the two across it 0.92 each on average. These counts move charge from anions to cations, so they compare only between sites with like neighbours, and to about 0.03 electron. In our tests an imbalance of under 0.2 electron followed the gradient poorly.", "At Ta1, Ta2 and Sn, a coarser mesh of k-points may change the gradient by up to a quarter, or by 0.04 × 10²¹ V/m² where it is small.", "Where the asymmetry is near 1, Vzz's sign and axis say little."]}, "run_times": {"this_property": ["r²SCAN single point with electric field gradients, 2 runs (16 atoms): 11 s (392 k-points) and 16 s (800 k-points) on 16 vCPUs.", "r²SCAN single point (16 atoms, 392 k-points): 14 s on 16 vCPUs (AMD EPYC).", "Together these used 11 vCPU-minutes."]}}